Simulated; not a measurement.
{"property": "core-level binding energies and their shifts (XPS)", "surface": "bare Rh(111)", "species": "BMe3 (trimethylborane), adsorbed whole. 3 of its H are each bonded to 1 Rh of the surface; 3 of its C are each bonded to 1 Rh of the surface; its B is bonded to 3 Rh of the surface.", "structure_from": "r²SCAN+rVV10 in our DFT code relaxed it, after a search with a learned potential. It's the lowest structure found in which the adsorbate stays whole, and its reactions, which may lead lower, weren't searched for. In that functional it lies at -1.04 eV from the clean slab and the free adsorbate.", "series": ["Core levels after adsorption of compounds of B on bare Rh(111), changing the ligands", "Core levels after adsorption of the compounds MMe3 on bare Rh(111), changing the central atom M", "Core levels after adsorption of BMe3 on the close-packed faces of bare metals, changing the metal"], "slab": "The slab was cut from the bulk crystal, with 4 atomic layers. The lowest 2 are held at the bulk's places. Here its cell has 64 Rh, B, 3 C and 9 H in all, on 0.99 nm², which makes 1.01 of the added species per nm².", "definition": "A binding energy is the energy that takes one electron out of that atom's core shell, with the other electrons relaxed and the nuclei held, as in the main line of an X-ray photoelectron spectrum (XPS). It counts from the Fermi level. For a shift from a gas, the clean face's work function is added. A shift is this line less the other, so that a positive one is a higher binding energy. Its initial-state part is the change in the depth of the shell's Kohn–Sham level without a hole, and its final-state part is the rest, which is negative where the hole is better screened. Satellites, multiplets and vibrations are left out.", "method": "Plane-wave PAW DFT in VASP 6.6.1, in r²SCAN, RPBE and PBEsol, all on that one structure, with a cutoff of 450 eV, real-space projectors, Gaussian smearing of 0.15 eV, a Γ-centred 3×3 mesh, and the Coulomb kernel cut off across the vacuum. The PAW files are Rh, B, C and H. Each energy is the difference of two self-consistent total energies, with and without the hole (ΔSCF). The hole is spherical and has no spin, and the rest of the core is frozen. The runs have no spin. The electron goes to the Fermi level. Our own classical correction, for a charge and its mirror image with the calculated dipole, takes out the repulsion of the hole's periodic images. Charges are Bader's, from critic2, and count the hole's own. They're only a rough guide to a shift, since a hole makes its atom's basin swell, and the border between two atoms of one element moves easily. So a species' gain of Bader electrons overstates what the hole draws from the slab, most of all where its atom is bonded to the surface. A bond here is a distance within about 0.4 Å of the sum of two covalent radii.", "scale": "The calculation gives only differences, so each functional is made to match one measured line of each element, which no shift depends on: B 1s at 199.98 eV in BCl3 gas (as given by Beach, 1985); C 1s at 290.84 eV in CH4 gas (as given by Wang and Chong, 2025); Rh 3d5/2 at 307.2 eV from the Fermi level in rhodium (as given by the X-Ray Data Booklet).", "known_errors": "Our lab check was on faces of metals, clean and with atoms or small molecules. r²SCAN missed 19 measured shifts of the substrate's own top atoms by 0.07 eV on average, or 20% of their mean size (RPBE by 0.06 eV and PBEsol by 0.06 eV), and by 0.1 at most, and had the right sign in 15 of the 15 of 0.2 eV or more. It missed 34 binding energies by 0.20 eV on average, or 0.05% (RPBE by 0.26 eV and PBEsol by 0.27 eV), and by 0.7 at most. In a change of those from one species or surface to another it missed by 0.29 eV, or 23% of the changes' mean size. That met our own marks. It had no case like this one, with such a species on this sort of substrate, so these values' errors may be larger. On the molecules by which we chose the PAW files, r²SCAN's shifts differed on average from those of all-electron PySCF, whose whole core relaxes, by 0.10 eV for B (3%; 5 molecules; 0.12 eV in the final-state part alone) and 0.05 eV for C (1%; 10 molecules; 0.03 eV in the final-state part alone). No all-electron calculation has tested the frozen core of Rh. In tests on Al, Cu or Ru, a line moved by 0.02 eV on average and 0.07 at most with the holes twice as far apart, at the same coverage (6 holes, in PBEsol); by 0.01 eV on average and 0.02 at most with a finer k-mesh (6 holes, in PBEsol); by 0.04 eV on average and 0.14 at most with a cutoff of 600 eV and exact projectors (6 holes, in r²SCAN). At the top of a tall species the holes' distance moved one by 0.11 eV. No thicker slab of a metal was tested. No shift of a surface species from a free molecule was checked against measurements, and such a one also has the error of the face's vacuum level. The lines are for this coverage, and include the field of the species in the other cells. In three PBEsol tests outside metals, a quarter of the coverage moved a line by 0.14 to 0.37 eV, or 14 to 27% of the species' change to the vacuum level. A line also depends on its structure: bonds 0.02 Å shorter moved one molecule's Hf 4f by 0.22 eV.", "substrate": {"about": "Its own lines are of a hole in a supercell of 64 atoms of the bulk crystal, at the slab's calculated lattice. The scales' crystals have lattices of their own, so even a pure metal's line can differ a little from the one that sets its scale.", "binding_energy_eV": {"Rh 3d5/2": {"r²SCAN": 307.22, "RPBE": 307.22, "PBEsol": 307.22}}, "clean_face's_work_function_eV": {"r²SCAN": 5.14, "RPBE": 4.97, "PBEsol": 5.29}, "work_function_with_the_species_in_r²SCAN_eV": 4.33}, "lines": [{"line": "B 1s", "atom": "B1", "which_is": "B in BMe3, bonded to 3 C, and to 3 Rh of the surface", "atoms_like_it_with_itself": 1, "bond_lengths_ang": {"C": [1.61, 1.61, 1.61], "surface Rh": [2.52, 2.55, 2.55]}, "height_over_the_clean_face's_outermost_heavy_atom_ang": 2.1, "binding_energy_eV": {"r²SCAN": 188.74, "RPBE": 189.06, "PBEsol": 188.99}, "shifts": [{"from": "free BMe3's B bonded to 3 C", "eV": {"r²SCAN": -2.04, "RPBE": -2.14, "PBEsol": -1.88}, "initial-state_part_in_r²SCAN_eV": 1.64, "final-state_part_in_r²SCAN_eV": -3.68}], "in_r²SCAN": {"bader_charge_without_and_with_the_hole_e": [1.78, 0.01], "species'_gain_of_bader_electrons_with_the_hole": 0.9, "correction_for_the_hole's_images_already_included_eV": -0.01}}, {"line": "C 1s", "atom": "C2", "which_is": "C in BMe3, bonded to 3 H and B, and to Rh of the surface", "atoms_like_it_with_itself": 3, "bond_lengths_ang": {"H": [1.09, 1.1, 1.16], "B": [1.61], "surface Rh": [2.36]}, "height_over_the_clean_face's_outermost_heavy_atom_ang": 2.4, "binding_energy_eV": {"r²SCAN": 283.6, "RPBE": 283.62, "PBEsol": 283.6}, "shifts": [{"from": "free BMe3's C bonded to 3 H and B", "eV": {"r²SCAN": -1.16, "RPBE": -1.3, "PBEsol": -1.06}, "initial-state_part_in_r²SCAN_eV": 1.88, "final-state_part_in_r²SCAN_eV": -3.04}], "in_r²SCAN": {"bader_charge_without_and_with_the_hole_e": [-0.73, -1.37], "species'_gain_of_bader_electrons_with_the_hole": 0.57, "correction_for_the_hole's_images_already_included_eV": -0.03}}, {"line": "Rh 3d5/2", "atom": "Rh3", "which_is": "surface Rh bonded to H and 9 Rh, and to C and B of the species", "atoms_like_it_with_itself": 3, "bond_lengths_ang": {"H": [1.85], "Rh": "2.68 to 2.74", "species C": [2.36], "species B": [2.55]}, "height_over_the_clean_face's_outermost_heavy_atom_ang": 0.1, "binding_energy_eV": {"r²SCAN": 307.03, "RPBE": 307.01, "PBEsol": 307.01}, "shifts": [{"from": "the substrate's own line", "eV": {"r²SCAN": -0.19, "RPBE": -0.21, "PBEsol": -0.21}, "initial-state_part_in_r²SCAN_eV": -0.3, "final-state_part_in_r²SCAN_eV": 0.11}], "in_r²SCAN": {"bader_charge_without_and_with_the_hole_e": [0.03, -0.08], "correction_for_the_hole's_images_already_included_eV": 0.0}}], "agreement_of_the_functionals": {"shifts_whose_sign_they_agree_on": 3, "shifts_whose_sign_they_disagree_on": 0, "their_mean_span": "0.17 eV, or 15% of the shifts' mean size"}, "clean_face's_top_atoms'_binding_energies_in_r²SCAN_eV": ["Rh bonded to 9 Rh, 0.0 Å deep: 306.79", "Rh bonded to 12 Rh, 2.2 Å deep: 307.41"], "structure": {"about": "In Å, with z along the outward normal. The atoms with lines are numbered, and the rest of the species and the slab's nearest atoms follow.", "cell_ang": [[10.714, 0.0, 0.0], [-5.357, 9.279, 0.0], [0.0, 0.0, 20.0]], "atoms": ["B1 0.00 0.00 0.00", "C2 1.25 0.94 0.36", "Rh3 1.39 0.77 -1.99", "H 1.84 0.45 1.14", "H 0.96 1.94 0.68", "H 2.15 1.16 -0.35", "C 0.19 -1.56 0.36", "H 1.19 -1.79 0.72", "H -0.55 -1.83 1.12", "H -0.03 -2.44 -0.35", "C -1.44 0.61 0.36", "H -1.31 1.40 1.11", "H -2.15 -0.13 0.71", "H -2.10 1.25 -0.36", "Rh -1.35 0.78 -1.98", "Rh 0.02 -1.59 -1.99", "Rh 2.68 -6.17 -2.10", "Rh 4.02 5.38 -2.11", "Rh 4.07 0.76 -2.10", "Rh 6.68 0.76 -2.11", "Rh 1.37 -3.90 -2.11", "Rh 2.71 3.10 -2.11", "Rh 1.35 -0.78 -4.20", "Rh 2.69 1.53 -4.23", "Rh 0.02 1.52 -4.20", "Rh 2.74 -1.58 -2.10", "Rh 0.02 3.12 -2.11", "Rh 2.66 7.70 -2.11"]}, "run_times": ["the ground state of a slab in VASP, in PBEsol and then RPBE and then r²SCAN (77 atoms): 1,704 s on 16 vCPUs (AMD EPYC).", "a core hole of a slab in VASP, in PBEsol and then RPBE and then r²SCAN, 3 runs (77 atoms): 1,341 to 2,304 s each on 16 vCPUs (AMD EPYC, Intel Xeon)."]}